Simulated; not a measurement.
{"formula": "Cs3PuCl7", "space_group": "Cm", "property": "effective masses", "method": {"name": "r²SCAN+rVV10 without spin–orbit coupling or phonons, as the bare bands' conductivity masses, averaged over each edge's carriers at 300 K", "program": "The DFT code and BoltzTraP2 26.3.1"}, "notes": ["A carrier's mass is the harmonic mean over directions.", "The distance to the next band is the least at one k-point, among the states within 0.1 eV of the edge.", "A density-of-states mass is that of one band with both spins which would hold as many carriers.", "The moments are held in their order, which a real crystal may have lost at 300 K. Another order, even of nearly the same energy, can halve or double a heavy mass.", "Values are capped at 50 mₑ. A heavier mass is only rough, and the interpolation's noise can make it far too light.", "In reality an actinide's 5f bands are much changed by spin–orbit coupling and by correlation, which are left out, so the figures for any edge that is made of them are only a rough guide.", "Coordinates of k are in the reciprocal axes of the conventional cell.", "The remaining notes are on the crystal's structure and ground state.", "A partly filled 5f shell has several states in r²SCAN, and a calculation can end in one that is up to 0.1 eV per atom above the lowest, with another gap and another ranking of the magnetic orders.", "r²SCAN puts the filled 5f levels of plutonium too high and the empty ones too low, so the real gap may be much wider than r²SCAN's, as it was by 1.5 to 2 eV in our tests of three dioxides.", "r²SCAN+rVV10 can choose the wrong magnetic order, or give one to a crystal that really has none."], "caution": "Some of these results are doubtful; see the notes after them.", "values": {"electron_mass_mₑ": "over 50", "electron_masses_by_direction_mₑ": {"at 12° from the normal to the ab plane": "over 50", "at 12° from a": "over 50", "along b": "over 50"}, "electron_density_of_states_mass_mₑ": 14, "effective_density_of_conduction_states_at_300_K_per_cm3": 1.3e+21, "conduction_bottom_at": "zone-boundary point k = (1, 0, −0.5)", "distance_to_the_next_conduction_band_of_its_spin_eV": 0.35, "distance_to_the_conduction_bottom_of_the_other_spin_eV": 1.02, "hole_mass_mₑ": 12, "hole_masses_by_direction_mₑ": {"at 3° from [101]": 5.4, "along b": 24, "at 3° from [10−1]": 44}, "hole_density_of_states_mass_mₑ": 9.7, "effective_density_of_valence_states_at_300_K_per_cm3": 7.6e+20, "valence_top_at": "near k = (0.25, 0, −0.17)", "distance_to_the_next_valence_band_of_its_spin_eV": 0.01, "distance_to_the_valence_top_of_the_other_spin_eV": 0.05}, "structure": {"cell": {"a": 9.123, "b": 10.009, "c": 9.158, "beta": 110.62}, "sites": [["Cs", "2a", 0, 0, 0], ["Cs", "4b", 0.1017, 0.2542, 0.5276], ["Pu", "2a", 0.5079, 0, 0.0516], ["Cl", "2a", 0.3917, 0, 0.2788], ["Cl", "2a", 0.59, 0, 0.8052], ["Cl", "2a", 0.8933, 0, 0.6096], ["Cl", "4b", 0.2097, 0.322, 0.2056], ["Cl", "4b", 0.3069, 0.1797, 0.9049]], "relaxed_in": "r²SCAN+rVV10", "starting_structure": "a calculated one from the Alexandria database"}, "ground_state": {"method": "r²SCAN+rVV10", "program": "dft", "energy_above_hull_meV_per_atom": 64, "magnetic_order": "ferromagnetic", "kind_of_order_is_decided_in_this_method": false}, "notes_on_the_results": {"notes": ["Electrons, whose edge lies at the zone-boundary point k = (1, 0, −0.5): 110 mₑ at 12° from the normal to the ab plane, 220 at 12° from a and 300 along b, with a harmonic mean of 170. Their density-of-states mass, that of one band with both spins which would hold as many carriers as all their valleys do, is 14.1 mₑ. At the edge's own wavevector, the next band of its spin lies 0.38 eV higher. Among the states within 0.1 eV of the edge, that vertical distance falls to about 0.35 eV. The other spin's edge lies about 1.02 eV higher.", "HSE06 puts the valence top at Γ, so the holes' masses may differ from these.", "The gap of these bands, 1.10 eV, is well under HSE06's, 2.26, so their edges may be other states than the real ones, or have other shapes.", "The remaining notes are on the crystal's structure and ground state.", "The crystal's relaxation moved far from the starting structure.", "The ground state's moments on plutonium are the spins alone, without the orbital moments that spin–orbit coupling brings. The real moments on plutonium, and their order, may be quite different, or they may vanish.", "The magnetic order is undecided, since the lowest states are too close to rank with confidence."], "on_the_method": {"known_error": "We have no test on magnets or on bands as narrow as its electrons' and holes', whose masses depend strongly on the functional, and whose real carriers often hop as small polarons."}}, "run_times": {"this_property": ["r²SCAN+rVV10 single point with band energies, 6 runs (11 atoms, 96 k-points, spin-polarised): from 70 s (bands at 1 k-point) to 3.3 min (bands at 320 k-points) on 16 vCPUs (Intel Xeon), summing to 14 min.", "BoltzTraP2, band interpolation and Boltzmann transport (11 atoms, 12 bands, 548 irreducible k-points): 6 s on 4 vCPUs (AMD EPYC).", "Together these used 3.8 vCPU-hours."]}}